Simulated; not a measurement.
{"formula": "Sr2InTaO6", "space_group": "P2_1/c", "property": "point defect", "of": {"defect": "Li on Sr's site"}, "method": {"name": "DD-RSH-CAM supercell at one k-point, with the atoms held where r²SCAN left them after a search in PBEsol, and corrected for its size", "program": "VASP 6.6.1, with our DFT code for the band gap and the permittivities, and pydefect 0.10.1 for the correction", "known_error": "Four deep acceptors' levels were 0.4 to 1.2 eV deeper than measured."}, "notes": ["Charges from +1 to −1 were calculated, in a supercell of 80 atoms whose images lie 11.5 Å apart. There, at one mean-value k-point, away from Γ, VASP relaxed nine defect structures with PBEsol, and then, with r²SCAN, the best at each charge that the defect held. A relaxation stops, often at its first step in the second functional, once it is predicted to gain under 4 meV more in the first or 8 meV in the second, and that gain is counted. One that runs out of steps may have up to 50 meV left. The size correction (after Kumagai and Oba) uses a static permittivity of 20 to 23 by axis.", "This Li has no valence electron left to give once the defect's charge is −1, so at +1 the further holes are on the host's atoms. Only the nearest neighbours are listed, so longer bonds may be left out.", "The remaining notes are on the crystal's structure and ground state.", "In a wide-gap oxide of Ti, V, Nb, Ta, Mo or W, the gap in r²SCAN is typically 0 to 15% below the measured edge of absorption, by our tests."], "caution": "Some of these results are doubtful; see the notes after them.", "values": {"host_band_gap_eV": 7.24, "stable_charges": [1, -1], "further_charges_may_be_stable": true, "transition_levels": [{"charges": "+1/-1", "above_valence_band_eV": 1.87, "below_conduction_band_eV": 5.38}]}, "structure": {"cell": {"a": 5.735, "b": 5.766, "c": 9.933, "beta": 125.19}, "sites": [["Sr", "4e", 0.2555, 0.0292, 0.7496], ["In", "2a", 0, 0, 0], ["Ta", "2d", 0.5, 0, 0.5], ["O", "4e", 0.1913, 0.0158, 0.2606], ["O", "4e", 0.2623, 0.7064, 0.0352], ["O", "4e", 0.3327, 0.2264, 0.0375]], "relaxed_in": "r²SCAN", "starting_structure": "a measured one from the Crystallography Open Database"}, "ground_state": {"method": "r²SCAN", "program": "our DFT code", "energy_above_hull_meV_per_atom": 0, "magnetic_order": "none"}, "notes_on_the_results": {"notes": ["VASP then ran DD-RSH-CAM on three of the defect's structures and on the perfect cell, with the atoms held. Those are the states that were stable in r²SCAN or might become so, and the hybrid hasn't tested any other charge. The valence-band top is the perfect cell's highest level, moved by r²SCAN's step from its k-point to the true top, and the gap of 7.2 eV is DD-RSH-CAM's by our DFT code. These values leave out spin–orbit coupling, which narrows the ground state's gap by 0.03 eV. DD-RSH-CAM's share of exact exchange falls from 100% at short range to 24% at long range, which is the inverse of the crystal's electronic permittivity, and is half way between at 0.3 Å. Where a band edge is made of d levels whose shell isn't full, DD-RSH-CAM's gap can be far too wide: by 1 to 3 eV in the monoxides from MnO to NiO (Liu et al., 2020, J. Phys.: Condens. Matter 32, 015502). In our tests it is 0.7 eV too wide in TiO₂, whose shell is empty, and in LiCoO₂, whose cobalt has no moment, it is 6.5 eV where HSE06 gives 4.2.", "As the Fermi level rises through the gap, the defect's charge goes from +1 to −1. (+1/−1) lies 1.87 eV above the valence-band top and 5.38 eV below the conduction-band bottom. It takes more than one electron at once, but there the charge 0 lies 0.07 eV higher, so near that a negative U isn't shown.", "Counting from the valence-band top, the study from r²SCAN's energies, in HSE06's gap of 5.8 eV, has (+1/0) unsettled at 0.70 eV; (0/−1) at 0.95 eV. That puts (0/−1) 4.90 eV below HSE06's conduction-band bottom. That study's energy at a charge of 0 isn't plain r²SCAN's, whose self-interaction tends to spread a carrier. The trapped hole's energy is taken from its orbital, as calculated in the same structure without that carrier.", "At a charge of −1, it has 4 O at 2.13 to 2.22 Å, where Sr had 8 O at 2.52 to 2.86 Å (of which 5 O are now 3.37 to 3.67 Å away), and lies 0.9 Å off the site. At a charge of +1, it has 4 O at 2.02 to 3.00 Å, where Sr had 8 O at 2.52 to 2.86 Å (of which 4 O are now 3.11 to 3.52 Å away), and lies 0.7 Å off the site, and one O atom has moved 1.3 Å off its site, and two O have formed a bond of 1.51 Å.", "At a charge of 0, DD-RSH-CAM leaves a force of 1.1 eV/Å, net of any in the perfect cell, on an atom of a localised state that misses being stable by 0.07 eV, so that state might gain up to some tenths of an eV by relaxing. With self-interaction taken out, the study in r²SCAN traps a hole 0.95 eV from the valence-band top, at a charge of 0. Methods can differ by half an eV or more on such a carrier, even on one structure."]}, "run_times": {"this_property": ["Our DFT code, r²SCAN DFPT permittivity and Born charges with their ground state (20 atoms, 36 k-points, further k-points of its own for the field's response): 23 s on 16 vCPUs (AMD EPYC).", "Our DFT code, RPA@r²SCAN dielectric matrix at one q-point with its ground state (20 atoms, 2 k-points, 1,120 empty bands, 150 eV screening cutoff): 17 s on 16 vCPUs (Intel Xeon).", "Our DFT code, DD-RSH-CAM single point (20 atoms, 24 k-points): 57 s on 16 vCPUs (Intel Xeon).", "Our DFT code, DD-RSH-CAM's screened stand-in single point with band energies (20 atoms, 24 k-points, bands at 6 k-points): 3.5 min on 16 vCPUs (Intel Xeon).", "Our DFT code, r²SCAN single point (20 atoms, 36 k-points): 16 s on 4 vCPUs (Intel Xeon).", "Our DFT code, HSE06 single point with band energies (20 atoms, 24 k-points, bands at 6 k-points): 62 s on 16 vCPUs (AMD EPYC).", "Our DFT code, r²SCAN single point with band energies (20 atoms, 64 k-points, bands at 4 k-points): 21 s on 4 vCPUs (Intel Xeon).", "Our DFT code, r²SCAN DFPT Γ-point phonons, permittivity and Born charges with their ground state (20 atoms, 36 k-points, further k-points of its own for the field's response): 56 s on 16 vCPUs (AMD EPYC).", "pydefect, finite-size charge corrections, 19 runs: 2 to 4 s each on 4 vCPUs, summing to 42 s.", "Its runs, timed or not, include those on the perfect crystal, and the semilocal search for the defect's structures."]}}